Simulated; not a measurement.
{"formula": "Mn2NbSe6", "space_group": "C2/m", "property": "lattice thermal conductivity", "of": {"temperature_K": 600}, "method": {"name": "the phonons' Boltzmann equation by relaxation times, with three-phonon and isotope scattering but none by electrons or spins, and wave-like tunnelling between branches, on forces from r²SCAN+rVV10", "program": "The DFT code and phono3py 4.13, with our own scripts for the force constants", "known_error": "In our tests near 300 K, some in PBEsol, crystals that were too anharmonic for this method or had imaginary modes came out at 0.3 to 4 times the measured value."}, "notes": ["The crystal is taken as perfectly ordered, and any mixing of its elements on one kind of site, as in a solid solution, would usually lower the conductivity, and greatly if their masses differ widely.", "The forces are those of the ferromagnetic state that was calculated, at 0 K. Heat that the spins carry is left out, and so is their scattering of phonons. That scattering would lower the lattice's part, above all where the spins are disordered. In r²SCAN+rVV10 the crystal has no gap, or one of under 0.1 eV. Heat that electrons carry, which is most of a good metal's, is left out, and so is their scattering of phonons. In our test, InAs, InSb and black phosphorus, whose calculated gaps are under 0.1 eV, came within 13% of their measured conductivities. Cu, TiC and θ-TaN came within 15% of the lattice's part in published calculations that have that scattering, but W was 4 times as high. Al was about 2 to 3.5 times as high as published even without it. TiN, HfN, TaC and NbC, which were checked for their high values, were 4 to 9 times as high as published lattice parts.", "An element's sites are numbered in the order in which the structure lists them.", "The supercells' electrons are smeared by 0.2 eV, which weakens any anomaly that comes from the Fermi surface.", "Wavevectors q are in the reciprocal axes of the conventional cell.", "The remaining notes are on the crystal's structure and ground state.", "Without a U, r²SCAN+rVV10 can turn an insulating sulfide or selenide with moments into a metal, as r²SCAN did GaV₄S₈ in our tests, though most such metals had no gap in HSE06 either.", "r²SCAN+rVV10 can give a metal moments that are too large, or that the real one lacks, and can choose the wrong order."], "caution": "Some of these results are doubtful; see the notes after them.", "structure": {"cell": {"a": 13.425, "b": 3.561, "c": 8.561, "beta": 106.36}, "sites": [["Mn", "4i", 0.3322, 0, 0.6672], ["Nb", "2a", 0, 0, 0], ["Se", "4i", 0.1448, 0, 0.5235], ["Se", "4i", 0.1967, 0, 0.1415], ["Se", "4i", 0.4735, 0, 0.2061]], "relaxed_in": "r²SCAN+rVV10", "starting_structure": "a calculated one from the Alexandria database"}, "values": {"conductivity_W_per_m_K": null}, "ground_state": {"method": "r²SCAN+rVV10", "program": "dft", "energy_above_hull_meV_per_atom": 43, "magnetic_order": "ferromagnetic"}, "notes_on_the_results": {"notes": ["The conductivity isn't settled, since the fitted force constants give imaginary phonons, among them one of 34i cm⁻¹ at q = (1, 2/13, 0) (in the Brillouin zone of C2/m), moving the atoms mostly along b, with 78% of its kinetic energy on Nb and 19% on Se (12% on Se3), so the crystal may be unstable at 0 K in this method, though the error from the fit or the k-points can be as large in a soft mode.", "With the imaginary modes simply left out, phono3py gives 0.66 W/(m K) at 600 K, as a mean over directions, with principal values from 0.25 to 1.1. That is by relaxation times and tunnelling, and without four-phonon scattering. It may be far off, and counts as no value. In our test in DFT, five real crystals with modes of up to 110i cm⁻¹ came out at 0.3 to 1.9 times their measured conductivities.", "In its harmonic spectrum, by frozen waves, a mode at Γ or on the zone's boundary is too soft, beside the calculation's noise, to be sure of its frequency or that it's real."]}, "run_times": {"this_property": ["Drawing of randomly displaced supercells: 2 s on 4 vCPUs (AMD EPYC).", "r²SCAN+rVV10 single point, 162 runs (spin-polarised): from 25 s (27 atoms, 3×3×3 k-mesh) to 2.2 min (45 atoms, 40 k-points) on 16 vCPUs (AMD EPYC), summing to 2.8 h.", "phono3py, harmonic phonons, after a fit of force constants to given forces (9 atoms, 1,050 q-points): 4.7 min on 16 vCPUs (AMD EPYC).", "phono3py, phonon Boltzmann transport by relaxation times with three-phonon scattering, after a fit of force constants to given forces (9 atoms, 1,050 q-points): 5.2 min on 16 vCPUs (AMD EPYC).", "Together these used 47 vCPU-hours."]}}